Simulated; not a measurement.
{"material": "I4/mmm MoSi₂(110) on Pm-3m LaMg(110)", "family": "joints between two conductors", "design": {"substrate": "LaMg", "film": "MoSi2", "fit": 1}, "method": "One abrupt interface between two stoichiometric slabs in vacuum, at 0 K, with the film strained to the substrate. Indices are on the axes of each space group's standard setting. Each crystal was relaxed beforehand in r²SCAN+rVV10 in VASP. The learned potential PET-MAD ranked its faces and endings, and with D3 chose the arrangement, and but for magnetic metals and some other magnets set the film's thinning and inner displacements and each slab's far face, which DFT holds as they are. r²SCAN+rVV10 in our DFT code (PAW, 480 eV, dipole correction) relaxed up to 6 Å on each side of the interface, and the same atoms of each slab alone, for up to three pairs of endings. The values are those of the pair with the highest work of separation less the cost of its two cuts, which is the potential's less what the bare slabs gain in DFT.", "check_against_measurements": {"summary": "The works were compared with published values for 30 pairs. The 6 pairs of solid elements, whose values rest on estimated surface energies, were 0.27 J/m² off (root mean square), but the 24 of a metal on a carbide, nitride or boride, mostly measured as liquid drops and then raised by 28% (the median by which the solid metals' calculated surface energies exceed their liquids' measured surface tensions), were 1.3 J/m² too high on average, and their differences hardly beat predicting none (1.15 against 1.26 J/m²). The work functions of 41 faces, nearly all of elements, were 0.31 eV off, and 0.11 eV too low on average. Works between other compounds, and the distance, are unchecked. About a fifth of the library was added after this comparison: most of its magnets, ordered alloys and semimetals, every crystal of over 24 atoms, and those with Pr, Nd or a noble gas.", "properties": {"work of separation": {"bar": "missed, with an error in a change of 1.18 J/m², against a bar of 0.45 and 1.44 for predicting no change", "least_change_taken_as_resolved": "1.45 J/m²"}, "contact potential": {"bar": "missed, with an error in a change of 0.41 eV, against a bar of 0.30 and 0.82 for predicting no change", "least_change_taken_as_resolved": "0.45 eV"}}}, "warnings": ["Nothing tests how far the two crystals would react in time, or whether this interface could be grown. Other faces, endings or oxygen contents can give very different values."], "substrate": {"formula": "LaMg", "space_group": "Pm-3m", "lattice_lengths_A": [3.963, 3.963, 3.963], "face": "(110)", "cells_in_the_ending": 1, "outer_planes_before_relaxing": "LaMg, LaMg at 2.8 Å", "on_the_relaxed_bare_face": "each element's outermost atom lies at a depth of 0.0 Å for Mg and 0.1 Å for La", "bare_work_function_eV": 3.37}, "film": {"formula": "MoSi2", "space_group": "I4/mmm", "lattice_lengths_A": [3.198, 3.198, 7.817], "face": "(110)", "cells_in_the_ending": 1, "outer_planes_before_relaxing": "MoSi₂, MoSi₂ at 2.3 Å", "on_the_relaxed_bare_face": "each element's outermost atom lies at a depth of 0.0 Å for Si and 0.1 Å for Mo", "note": "The lattice lengths are the unstrained crystal's, and the bare levels the strained film's.", "bare_work_function_eV": 4.17}, "fit": "5 cells of MoSi₂(110) on 4 of LaMg(110), with [3-31] along [001], in 88.9 Å² and 130 atoms; the film is strained by +1.2% and −0.7% in the plane and +0.1% along its normal", "values": {"work_of_separation_J_per_m2": 2.68, "shortest_distance_across_A": 2.68, "contact_potential_eV": 0.8}, "standard_errors": {}, "definitions": {"work_of_separation_J_per_m2": "The energy to part the interface into two relaxed slabs, with the film still strained.", "shortest_distance_across_A": "The shortest distance between an atom of the substrate and one of the film.", "contact_potential_eV": "The film's work function less the substrate's, on the bare faces that join."}, "search": ["the learned potential PET-MAD, with D3's dispersion, relaxed 32 placings, and has a work of separation of 2.76 J/m² for this one", "LaMg ends, before relaxing and in one cell of its face, in LaMg, LaMg at 2.8 Å", "MoSi₂ ends, before relaxing and in one cell of its face, in MoSi₂, MoSi₂ at 2.3 Å"], "other_endings": [], "bonding": "shortest distance across 2.68 Å (Si–Mg, the film's atom first); contacts within 1.17 times their covalent radii and 0.7 Å of both atoms' shortest: Si–Mg 6.8 per nm² at 2.68–2.92 Å, Si–La 11.3 per nm² at 2.76–3.45 Å, Mo–Mg 4.5 per nm² at 2.88–3.06 Å, Mo–La 3.4 per nm² at 3.01–3.19 Å", "structure": {"cell_A": [[-7.927, 0.0, 0.0], [-3.963, -11.21, 0.0], [0.0, 0.0, 38.4]], "symbols": "La Mg La Mg La Mg La Mg La Mg La Mg La Mg La Mg La Mg La Mg La Mg La Mg La Mg La Mg La Mg La Mg La Mg La Mg La Mg La Mg Mo Si Si Mo Si Si Mo Si Si Mo Si Si Mo Si Si Mo Si Si Mo Si Si Mo Si Si Mo Si Si Mo Si Si Mo Si Si Mo Si Si Mo Si Si Mo Si Si Mo Si Si Mo Si Si Mo Si Si Mo Si Si Mo Si Si Mo Si Si Mo Si Si Mo Si Si Mo Si Si Mo Si Si Mo Si Si Mo Si Si Mo Si Si Mo Si Si Mo Si Si Mo Si Si", "substrate_atoms": 40, "positions_from_the_learned_potential_A": [[-7.93, -5.61, 6.75], [-5.95, -2.81, 6.76], [-7.93, -2.8, 9.47], [-5.94, -5.6, 9.43], [-7.93, -5.61, 12.25], [-5.95, -2.8, 12.25], [-7.91, -2.85, 14.92], [-5.94, -5.63, 15.07], [-7.85, -5.97, 17.92], [-6.36, -2.75, 17.96], [-3.96, -5.61, 6.75], [-1.98, -2.81, 6.76], [-3.96, -2.8, 9.47], [-9.91, -5.6, 9.43], [-3.96, -5.61, 12.25], [-1.98, -2.8, 12.25], [-3.99, -2.79, 15.1], [-9.87, -5.59, 15.08], [-3.9, -5.14, 17.85], [-1.61, -2.87, 17.86], [-3.96, -0.01, 6.75], [-5.95, -8.42, 6.76], [-7.93, -8.41, 9.47], [-5.94, -11.21, 9.43], [-3.96, 0.0, 12.25], [-5.95, -8.41, 12.25], [-7.93, -8.44, 15.08], [-1.99, -0.01, 14.98], [-7.92, -11.11, 17.93], [-5.54, -8.24, 17.89], [-7.93, -0.01, 6.75], [-9.91, -8.42, 6.76], [-3.96, -8.41, 9.47], [-9.91, -11.21, 9.43], [0.0, 0.0, 12.25], [-9.91, -8.41, 12.25], [-3.95, -8.35, 14.92], [-9.96, -11.2, 15.09], [-4.23, -11.17, 17.81], [-10.33, -8.35, 17.93], [-8.69, -3.35, 31.56], [-2.11, -5.61, 31.65], [-7.35, -1.09, 31.65], [-2.75, -2.23, 29.38], [-8.05, -2.24, 29.42], [-9.35, -4.46, 29.42], [-8.7, -3.35, 27.16], [-2.1, -5.6, 27.16], [-7.37, -1.09, 27.16], [-2.75, -2.23, 24.92], [-8.05, -2.24, 24.9], [-9.35, -4.46, 24.9], [-8.7, -3.34, 22.63], [-2.1, -5.59, 22.62], [-7.38, -1.1, 22.63], [-2.76, -2.21, 20.46], [-8.02, -2.23, 20.32], [-9.36, -4.45, 20.24], [-8.69, -7.83, 31.56], [-10.04, -10.09, 31.65], [-7.35, -5.57, 31.65], [-2.75, -6.71, 29.38], [-8.05, -6.72, 29.42], [-9.35, -8.94, 29.42], [-8.7, -7.83, 27.16], [-10.03, -10.09, 27.16], [-7.37, -5.58, 27.16], [-2.75, -6.71, 24.91], [-8.05, -6.72, 24.92], [-9.36, -8.94, 24.93], [-8.7, -7.84, 22.69], [-10.03, -10.07, 22.66], [-7.36, -5.55, 22.68], [-2.75, -6.72, 20.46], [-8.04, -6.72, 20.62], [-9.3, -8.93, 20.37], [-4.73, -1.11, 31.56], [-6.07, -3.37, 31.65], [-7.35, -10.06, 31.65], [-10.68, -11.2, 29.38], [-8.05, -11.2, 29.42], [-5.39, -2.22, 29.42], [-4.74, -1.11, 27.16], [-6.06, -3.36, 27.16], [-7.37, -10.06, 27.16], [-10.69, -11.2, 24.91], [-8.05, -11.21, 24.93], [-5.4, -2.22, 24.93], [-4.74, -1.12, 22.72], [-6.06, -3.35, 22.64], [-7.34, -10.03, 22.71], [-10.64, -11.19, 20.48], [-8.05, -11.18, 20.68], [-5.32, -2.17, 20.38], [-4.73, -5.59, 31.56], [-6.07, -7.85, 31.65], [-3.39, -3.33, 31.65], [-6.72, -4.47, 29.38], [-4.08, -4.48, 29.42], [-5.39, -6.7, 29.42], [-4.74, -5.59, 27.16], [-6.06, -7.85, 27.16], [-3.41, -3.33, 27.16], [-6.72, -4.47, 24.91], [-4.08, -4.49, 24.92], [-5.39, -6.71, 24.92], [-4.74, -5.6, 22.68], [-6.04, -7.83, 22.61], [-3.38, -3.33, 22.69], [-6.69, -4.45, 20.47], [-4.09, -4.43, 20.6], [-5.37, -6.66, 20.25], [-4.73, -10.08, 31.56], [-2.11, -1.12, 31.65], [-3.39, -7.82, 31.65], [-6.72, -8.96, 29.38], [-4.08, -8.96, 29.42], [-5.39, -11.19, 29.42], [-4.74, -10.08, 27.16], [-2.1, -1.12, 27.16], [-3.41, -7.82, 27.16], [-6.72, -8.95, 24.92], [-4.08, -8.96, 24.91], [-5.38, -11.18, 24.91], [-4.73, -10.07, 22.66], [-2.09, -1.12, 22.65], [-3.41, -7.83, 22.62], [-6.71, -8.96, 20.45], [-4.08, -8.98, 20.32], [-5.43, -11.19, 20.48]], "relaxed_positions_A": [[-7.93, -5.61, 6.75], [-5.95, -2.81, 6.76], [-7.93, -2.8, 9.47], [-5.94, -5.6, 9.43], [-7.93, -5.61, 12.25], [-5.95, -2.8, 12.25], [-7.9, -2.84, 14.96], [-5.92, -5.61, 15.06], [-7.82, -5.9, 17.99], [-6.32, -2.76, 18.0], [-3.96, -5.61, 6.75], [-1.98, -2.81, 6.76], [-3.96, -2.8, 9.47], [-9.91, -5.6, 9.43], [-3.96, -5.61, 12.25], [-1.98, -2.8, 12.25], [-3.95, -2.78, 15.07], [-9.86, -5.6, 15.06], [-3.85, -5.22, 17.91], [-1.65, -2.85, 17.95], [-3.96, -0.01, 6.75], [-5.95, -8.42, 6.76], [-7.93, -8.41, 9.47], [-5.94, -11.21, 9.43], [-3.96, 0.0, 12.25], [-5.95, -8.41, 12.25], [-7.92, -8.42, 15.06], [-1.97, 0.01, 15.01], [-7.94, -11.12, 17.97], [-5.59, -8.29, 17.95], [-7.93, -0.01, 6.75], [-9.91, -8.42, 6.76], [-3.96, -8.41, 9.47], [-9.91, -11.21, 9.43], [0.0, 0.0, 12.25], [-9.91, -8.41, 12.25], [-3.94, -8.37, 14.97], [-9.95, -11.21, 15.06], [-4.21, -11.2, 17.89], [-10.3, -8.36, 17.99], [-8.71, -3.35, 31.64], [-2.12, -5.6, 31.73], [-7.37, -1.09, 31.73], [-2.77, -2.22, 29.46], [-8.06, -2.23, 29.5], [-9.37, -4.46, 29.5], [-8.71, -3.35, 27.24], [-2.11, -5.6, 27.24], [-7.39, -1.09, 27.24], [-2.77, -2.22, 24.99], [-8.06, -2.24, 24.96], [-9.36, -4.46, 24.96], [-8.73, -3.34, 22.7], [-2.12, -5.59, 22.67], [-7.39, -1.1, 22.68], [-2.8, -2.18, 20.5], [-8.05, -2.23, 20.35], [-9.4, -4.45, 20.29], [-8.71, -7.83, 31.64], [-10.05, -10.09, 31.73], [-7.37, -5.57, 31.73], [-2.77, -6.71, 29.46], [-8.06, -6.72, 29.5], [-9.37, -8.94, 29.5], [-8.71, -7.83, 27.24], [-10.04, -10.08, 27.24], [-7.39, -5.57, 27.24], [-2.77, -6.71, 24.98], [-8.06, -6.72, 24.98], [-9.37, -8.94, 24.99], [-8.72, -7.83, 22.76], [-10.05, -10.07, 22.71], [-7.37, -5.56, 22.72], [-2.77, -6.73, 20.51], [-8.06, -6.75, 20.63], [-9.33, -8.95, 20.43], [-4.74, -1.1, 31.64], [-6.09, -3.36, 31.73], [-7.37, -10.05, 31.73], [-10.69, -11.19, 29.46], [-8.06, -11.2, 29.5], [-5.4, -2.21, 29.5], [-4.75, -1.1, 27.24], [-6.08, -3.36, 27.24], [-7.39, -10.06, 27.24], [-10.7, -11.19, 24.99], [-8.06, -11.2, 24.99], [-5.41, -2.22, 25.0], [-4.75, -1.11, 22.79], [-6.08, -3.35, 22.69], [-7.36, -10.03, 22.77], [-10.66, -11.18, 20.52], [-8.07, -11.19, 20.73], [-5.35, -2.16, 20.44], [-4.74, -5.59, 31.64], [-6.09, -7.85, 31.73], [-3.4, -3.33, 31.73], [-6.73, -4.47, 29.46], [-4.1, -4.47, 29.5], [-5.4, -6.7, 29.5], [-4.75, -5.59, 27.24], [-6.08, -7.84, 27.24], [-3.42, -3.33, 27.24], [-6.74, -4.47, 24.99], [-4.1, -4.48, 24.97], [-5.4, -6.7, 24.98], [-4.75, -5.6, 22.74], [-6.06, -7.83, 22.65], [-3.41, -3.32, 22.73], [-6.71, -4.44, 20.52], [-4.13, -4.42, 20.63], [-5.39, -6.67, 20.28], [-4.74, -10.07, 31.64], [-2.12, -1.12, 31.73], [-3.4, -7.81, 31.73], [-6.73, -8.95, 29.46], [-4.1, -8.96, 29.5], [-5.4, -11.18, 29.5], [-4.75, -10.07, 27.24], [-2.11, -1.12, 27.24], [-3.42, -7.81, 27.24], [-6.73, -8.95, 25.0], [-4.1, -8.95, 24.98], [-5.4, -11.18, 24.98], [-4.75, -10.07, 22.74], [-2.11, -1.12, 22.71], [-3.42, -7.82, 22.68], [-6.73, -8.96, 20.5], [-4.1, -8.97, 20.36], [-5.46, -11.17, 20.53]], "largest_force_eV_per_A": 0.023}, "run_times": ["structure search with the learned potential PET-MAD and D3 (130 atoms): 201 s on 16 vCPUs (AMD EPYC).", "r²SCAN+rVV10 relaxation of a slab in our DFT code, 3 runs (40 to 130 atoms): 39 to 249 s each on 16 vCPUs (Intel Xeon).", "r²SCAN+rVV10 single point of a slab in our DFT code, 3 runs (40 to 130 atoms): 45 to 347 s each on 16 vCPUs (Intel Xeon)."]}